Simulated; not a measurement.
{"title": "AsH₃(g) → AsH₂* + H*, at two neighbouring rebonded atoms at a step's foot (bare Si and bare Ge) on otherwise H-covered Si(001)-2×1 with rebonded SB steps", "sort": "dissociative adsorption", "process": "epitaxy on Si from the vapour, or its doping, pretreatment or contamination", "equation": "AsH₃(g) → AsH₂* + H*", "surface": "H-covered Si(001)-2×1 with rebonded SB steps: a strip of the top layer, three dimers long, that repeats every eight surface spacings. The steps cross its dimer rows, and the lower terrace's first atoms are bonded to their edges. Each dangling bond bears H, except at the reacting site. The site is two neighbouring rebonded atoms at a step's foot (Si and Ge), which are bare. What it costs to uncover a site isn't counted. In the equation, * marks a group on the surface.", "molecules": ["arsine"], "series": [{"series": "dissociative adsorption, as the face changes (reaction: AsH₃(g) → AsH₂* + H*; crystal: Si; cover of the other sites: H; site's atoms: Si and Ge)", "what_changes": "the face", "here": "(001)-2×1 with rebonded SB steps, at two neighbouring rebonded atoms at a step's foot (bare Si and bare Ge)"}, {"series": "dissociative adsorption, as the site's atoms change (reaction: AsH₃(g) → AsH₂* + H*; crystal: Si; face: (001)-2×1 with rebonded SB steps; cover of the other sites: H; site: two neighbouring rebonded atoms at a step's foot)", "what_changes": "the site's atoms", "here": "at two neighbouring rebonded atoms at a step's foot (bare Si and bare Ge)"}, {"series": "dissociative adsorption, as the reaction changes (crystal: Si; face: (001)-2×1 with rebonded SB steps; cover of the other sites: H; at two neighbouring rebonded atoms at a step's foot (bare Si and bare Ge))", "what_changes": "the reaction", "here": "AsH₃(g) → AsH₂* + H*"}], "method": {"slab": "The slab has 7 atomic layers, and was built at the bulk's r²SCAN+rVV10 lattice constants. Its lowest two layers are held, as is the underside's ending of H. The top's reconstruction and cover were chosen, and weren't tested against others. For this record DFT relaxed all but the 128 held atoms of the slab's 294 (GeSi₂₀₃H₉₀), in a periodic cell of 15.37 by 30.75 Å at 90° (4.73 nm²) that is 25 Å high.", "dft": "Plane-wave PAW DFT in our DFT code, with a cutoff of 510 eV (around which the plane waves fade out), the single k-point (0.25, 0.25), Gaussian smearing of 0.02 eV and a dipole correction. Each gas is one molecule in a box, at the same cutoff. Structures were converged on r²SCAN+rVV10's own forces, to 0.03 eV/Å unless a doubt says otherwise, by our optimiser, in which a learned potential only chooses the next point. Each energy is then a single point with a search for lower electronic states, magnetic ones included. The values in HSE06-D3(BJ), rev-vdW-DF2 and RPBE are such single points on r²SCAN+rVV10's structures, and not those methods' own minima or saddles. RPBE has no dispersion term, so can put a state that dispersion binds, as it does a large adsorbed molecule, far too high.", "search": "Paths were searched with the potential PET-MAD (PET-MAD-S 1.6, learned from r²SCAN without spin), with D3(BJ) added. From 2 choices of reacting atoms it relaxed 97 poses with the bonds half made, tried to climb from 6 of them to saddles, and drove the bonds from 10 other starts, and found 12 paths, repeats included. The choices were of these sorts: AsH₂ goes to the Si atom and H to the Ge atom; AsH₂ goes to the Ge atom and H to the Si atom. 2 of the lowest paths were then tried in DFT. The record gives one that runs downhill from the gas if there is one, and otherwise the lowest, preferring those without side reactions. Each saddle has a negative curvature in DFT, and was followed down on both sides. A lower path, or another reaction altogether, may exist. Any barrier between the gas and the path's start wasn't searched for in DFT.", "zero_point_terms": "They are harmonic, from the vibrations of 11 atoms at and around the reacting bonds, with all the others held. Each is for r²SCAN+rVV10's own states, and needn't suit a method whose value is between others."}, "known_errors": ["This sort of step missed our check against measurements. Against 3 measured activation energies of hydrides' and HCl's sticking on Si(001) and Ge(001), with zero-point terms added and the lowest of our mechanisms for each, r²SCAN+rVV10 was off by 0.33 eV on average (98% of their mean size), and too low in each. On the same structures the error was 0.26 eV (77%) in HSE06-D3(BJ), 0.21 eV (62%) in rev-vdW-DF2, 0.19 eV (57%) in RPBE. An apparent activation energy of sticking is only a rough measure of the saddle's energy from the gas.", "In 94 random steps of this kind, a second search with two to four times the tries found a path more than 0.1 eV lower, or one with no barrier, in 6, where barriers averaged 1.0 eV. Six slower ones hadn't ended, and neither search can find a mechanism that wasn't among its routes.", "On our structures, mostly of non-metals, VASP's single points repeated 133 of r²SCAN+rVV10's barriers to 0.008 eV on average (1% of their mean size), and 159 reaction energies to 0.012 eV (1%). A finer k-mesh moved such values by under 0.01 eV on average (under 1%), and by 0.17 eV at most.", "Energies are electronic ones, extrapolated to no smearing, with no zero-point, thermal or entropy terms and no spin–orbit coupling. They hold for this slab and coverage, and the slab's size wasn't varied for this case."], "reacting_bonds": {"site_and_mechanism": "AsH₂ goes to the Si atom and H to the Ge atom", "bonds_to_form": ["As295–Si23", "H296–Ge24"], "bonds_to_break": ["As295–H296"]}, "outcome": "One saddle was found on the path.", "values": [{"quantity": "barrier", "definition": "The energy of the saddle less that of the path's start.", "eV": {"r²SCAN+rVV10": 0.05, "HSE06-D3(BJ)": 0.07, "rev-vdW-DF2": 0.08, "RPBE": 0.11}, "agreement": "The slab's 3 methods with dispersion span 0.03 eV.", "zero_point_term_to_add_eV": {"r²SCAN+rVV10": -0.06}}, {"quantity": "saddle's energy from the gas", "definition": "The energy of the saddle less that of the reactants apart. It's negative where the saddle lies below the gas's level.", "eV": {"r²SCAN+rVV10": -0.82, "HSE06-D3(BJ)": -1.01, "rev-vdW-DF2": -0.87, "RPBE": -0.44}, "agreement": "The slab's 3 methods with dispersion agree on the sign, and span 0.19 eV, or 23% of r²SCAN+rVV10's value. RPBE, without dispersion, has the same sign as r²SCAN+rVV10.", "zero_point_term_to_add_eV": {"r²SCAN+rVV10": 0.01}}, {"quantity": "reverse barrier", "definition": "The energy of the saddle less that of the path's end.", "eV": {"r²SCAN+rVV10": 1.59, "HSE06-D3(BJ)": 1.54, "rev-vdW-DF2": 1.44, "RPBE": 1.47}, "agreement": "The slab's 3 methods with dispersion span 0.15 eV, or 9% of r²SCAN+rVV10's value.", "zero_point_term_to_add_eV": {"r²SCAN+rVV10": -0.04}}, {"quantity": "adsorption energy", "definition": "The energy of the path's start less that of the reactants apart. It's negative where the gas binds. In that state Si23–As295 formed already, though none of the step's bonds has parted. Only places near the reacting sites were searched.", "eV": {"r²SCAN+rVV10": -0.87, "HSE06-D3(BJ)": -1.08, "rev-vdW-DF2": -0.95, "RPBE": -0.55}, "agreement": "The slab's 3 methods with dispersion agree on the sign, and span 0.21 eV, or 24% of r²SCAN+rVV10's value. RPBE, without dispersion, has the same sign as r²SCAN+rVV10.", "zero_point_term_to_add_eV": {"r²SCAN+rVV10": 0.07}}, {"quantity": "reaction energy", "definition": "The energy of the path's end less that of the reactants apart. It's negative where the step releases energy. The product is the minimum in which this path ends, and may not be the lowest.", "eV": {"r²SCAN+rVV10": -2.41, "HSE06-D3(BJ)": -2.55, "rev-vdW-DF2": -2.31, "RPBE": -1.91}, "agreement": "The slab's 3 methods with dispersion agree on the sign, and span 0.24 eV, or 10% of r²SCAN+rVV10's value. RPBE, without dispersion, has the same sign as r²SCAN+rVV10.", "zero_point_term_to_add_eV": {"r²SCAN+rVV10": 0.05}}, {"quantity": "reaction energy to the lowest product found", "definition": "The same equation's energy, to the lowest product of a separate search over sites and conformers, which a learned potential proposed and DFT relaxed. No path to that product was calculated. This case's series take this value. Its route or site, before it relaxed: AsH₂ goes to the Ge atom and H to the Si atom. In it Si23 is bonded to H296, Si55, Si54 and Si27; Ge24 is bonded to Si55, Si56, As295 and Si28; As295 is bonded to H298, H297 and Ge24; H296 is bonded to Si23.", "eV": {"r²SCAN+rVV10": -2.5, "HSE06-D3(BJ)": -2.63, "rev-vdW-DF2": -2.42, "RPBE": -2.03}, "agreement": "The slab's 3 methods with dispersion agree on the sign, and span 0.21 eV, or 8% of r²SCAN+rVV10's value. RPBE, without dispersion, has the same sign as r²SCAN+rVV10."}], "rate_constants": {"about": "log₁₀ of rates in s⁻¹ over one saddle at one site, by harmonic transition-state theory. Each takes its method's energies, and r²SCAN+rVV10's quantum vibrations of the atoms that the zero-point terms cover, with those under 50 cm⁻¹ raised to that. The spread is that of the methods with dispersion. It isn't the whole error, since tunnelling, other paths, anharmonic motion and the other atoms' entropy are left out. None is given where a barrier is too low for the theory, or from a molecule that the method binds by under 3kT. They haven't been checked against measurements, and aren't rates of growth or etching.", "tables": [{"of": "Backwards from the path's end over the saddle.", "rates": [{"celsius": 400, "log10_per_second": {"r²SCAN+rVV10": 0.8, "HSE06-D3(BJ)": 1.2, "rev-vdW-DF2": 2.0, "RPBE": 1.7}, "spread_in_decades": 1.2}, {"celsius": 600, "log10_per_second": {"r²SCAN+rVV10": 3.5, "HSE06-D3(BJ)": 3.8, "rev-vdW-DF2": 4.4, "RPBE": 4.2}, "spread_in_decades": 0.9}, {"celsius": 800, "log10_per_second": {"r²SCAN+rVV10": 5.2, "HSE06-D3(BJ)": 5.4, "rev-vdW-DF2": 5.9, "RPBE": 5.7}, "spread_in_decades": 0.7}, {"celsius": 1000, "log10_per_second": {"r²SCAN+rVV10": 6.4, "HSE06-D3(BJ)": 6.5, "rev-vdW-DF2": 6.9, "RPBE": 6.8}, "spread_in_decades": 0.5}]}]}, "notes": ["In the potential, 3 of the 12 paths that were found reached the product with no saddle."], "states": {"about": "All of these are r²SCAN+rVV10's, unless a key names another method. An atom's number is its place in the cell, and a bonded neighbour is any atom within about 1.3 times the sum of the covalent radii, which at a saddle can be a mere contact. Energies count from the surface before the step, with any arriving gas far away. An imaginary wavenumber is from DFT's curvature along a direction that the optimiser's model gave, so its size is a lower limit. Stiff vibrations are the harmonic ones above 1300 cm⁻¹, of the atoms around the reacting bonds alone. Bader's charges are left out where their basins were doubtful, and on a slab with covalent bonds between like atoms, where their signs can mislead. Löwdin's are on another scale, and are too positive by the electrons that their orbitals miss, as their mean shows. Atoms' moments are Hirshfeld's. A slab's gap and edges are those of the whole thin slab at its k-points, surface states and underside included, so they aren't the material's own. Those points omit Γ, so they can overstate even the slab's gap, and serve only to compare states. Where a molecule has no bound empty level, its LUMO is a state of its box. The dipole is the whole cell's, and is positive where its positive end is on top.", "in_order": [{"state": "the surface before the step", "is": "a minimum", "bonded_neighbours_Å": {"Si23": "Si55 2.37, Si54 2.38, Si27 2.51", "Ge24": "Si55 2.44, Si56 2.44, Si28 2.58"}, "loewdin_charges_e": {"Si23": 0.04, "Ge24": -0.03, "mean of all atoms": 0.04}, "moments_muB": {"cell": 0.0, "Si23": -0.58, "Ge24": 0.53}, "gap_eV": {"r²SCAN+rVV10": 1.03, "HSE06-D3(BJ)": 1.36}, "band_edges_from_the_vacuum_eV": {"r²SCAN+rVV10": {"highest_filled": -5.07, "lowest_empty": -4.04}, "HSE06-D3(BJ)": {"highest_filled": -5.24, "lowest_empty": -3.88}}, "dipole_e_Å": 0.46}, {"state": "the arriving gas", "is": "a molecule of AsH₃", "lengths_Å": {"As295–H296": 1.52}, "stiff_vibrations_per_cm": [2189, 2204, 2204], "bonded_neighbours_Å": {"As295": "H298 1.52, H297 1.52, H296 1.52", "H296": "As295 1.52"}, "loewdin_charges_e": {"As295": 0.09, "H296": 0.03, "mean of all atoms": 0.04}, "homo_lumo_gap_eV": {"r²SCAN+rVV10": 6.79, "HSE06-D3(BJ)": 6.85}}, {"state": "the path's start", "is": "a minimum", "energy_eV": -0.87, "lengths_Å": {"As295–Si23": 2.42, "H296–Ge24": 3.51, "As295–H296": 1.5}, "stiff_vibrations_per_cm": [2243, 2265, 2288], "bonded_neighbours_Å": {"Si23": "Si55 2.38, Si54 2.39, Si27 2.51, As295 2.42", "Ge24": "Si55 2.50, Si56 2.51, Si28 2.68", "As295": "H296 1.50, H297 1.50, H298 1.50, Si23 2.42", "H296": "As295 1.50"}, "loewdin_charges_e": {"Si23": 0.12, "Ge24": -0.26, "As295": 0.45, "H296": 0.08, "mean of all atoms": 0.04}, "gap_eV": {"r²SCAN+rVV10": 1.13, "HSE06-D3(BJ)": 1.51}, "dipole_e_Å": 0.97}, {"state": "the saddle", "is": "a saddle", "energy_eV": -0.82, "lengths_Å": {"As295–Si23": 2.38, "H296–Ge24": 2.19, "As295–H296": 1.61}, "angles_deg": {"H296–As295–Si23": 100, "As295–H296–Ge24": 140}, "imaginary_wavenumber_per_cm": 124, "stiff_vibrations_per_cm": [1384, 2228, 2262], "bonded_neighbours_Å": {"Si23": "As295 2.38, Si54 2.38, Si55 2.40, Si27 2.51", "Ge24": "Si55 2.49, Si56 2.50, Si28 2.65", "As295": "H297 1.50, H298 1.50, H296 1.61, Si23 2.38", "H296": "As295 1.61"}, "loewdin_charges_e": {"Si23": 0.11, "Ge24": -0.24, "As295": 0.36, "H296": 0.05, "mean of all atoms": 0.04}, "gap_eV": {"r²SCAN+rVV10": 1.17, "HSE06-D3(BJ)": 1.53}, "dipole_e_Å": 0.86}, {"state": "the path's end", "is": "a minimum", "energy_eV": -2.41, "lengths_Å": {"As295–Si23": 2.38, "H296–Ge24": 1.54, "As295–H296": 3.7}, "stiff_vibrations_per_cm": [2057, 2152, 2167], "bonded_neighbours_Å": {"Si23": "Si55 2.38, Si54 2.39, Si27 2.51, As295 2.38", "Ge24": "H296 1.54, Si55 2.43, Si56 2.44, Si28 2.55", "As295": "H298 1.52, H297 1.52, Si23 2.38", "H296": "Ge24 1.54"}, "loewdin_charges_e": {"Si23": 0.14, "Ge24": 0.04, "As295": 0.02, "H296": -0.01, "mean of all atoms": 0.04}, "gap_eV": {"r²SCAN+rVV10": 1.42, "HSE06-D3(BJ)": 1.85}, "dipole_e_Å": 0.46}]}, "structures": {"about": "Positions in Å of the reacting groups and the atoms that hold them, with the vacuum along +z. The slab is periodic in its plane, so two bonded atoms may be printed a cell apart. The minima and saddles are r²SCAN+rVV10's.", "the path's start": "Si23 7.76 10.69 13.47; Ge24 11.51 10.47 14.18; Si27 7.76 13.19 13.53; Si28 11.47 13.09 13.64; Si54 5.73 9.86 12.53; Si55 9.76 9.84 12.52; Si56 13.38 9.88 12.60; As295 7.86 9.90 15.76; H296 8.97 10.45 16.60; H297 8.05 8.43 15.97; H298 6.68 10.15 16.65", "the saddle": "Si23 7.73 10.67 13.54; Ge24 11.51 10.50 14.10; Si27 7.76 13.18 13.54; Si28 11.46 13.11 13.62; Si54 5.72 9.85 12.56; Si55 9.72 9.86 12.48; Si56 13.40 9.87 12.60; As295 8.37 9.94 15.71; H296 9.97 10.11 15.60; H297 8.15 8.49 15.99; H298 7.82 10.58 16.95", "the path's end": "Si23 7.70 10.63 13.74; Ge24 11.51 10.62 13.77; Si27 7.75 13.13 13.57; Si28 11.47 13.16 13.58; Si54 5.76 9.88 12.55; Si55 9.58 9.84 12.52; Si56 13.48 9.87 12.55; As295 7.89 9.89 16.00; H296 11.50 10.11 15.22; H297 7.63 8.44 15.61; H298 6.42 10.13 16.28"}, "run_times": ["relaxations with the learned potential PET-MAD and D3(BJ) (294 atoms): 78 s on 8 vCPUs (Intel Xeon).", "r²SCAN+rVV10 relaxation in our DFT code, with the learned potential PET-MAD choosing the steps, 7 runs (294 atoms): 326 to 1,632 s each on 16 vCPUs (AMD EPYC, Intel Xeon).", "a run of our DFT code that needed more memory, 10 runs (294 to 298 atoms): 164 to 602 s each on 16 vCPUs (AMD EPYC, AMD EPYC 9755).", "r²SCAN+rVV10 single point in our DFT code, with a search for lower electronic states, 16 runs (294 to 298 atoms): 191 to 1,033 s each on 32 vCPUs (AMD EPYC, AMD EPYC 9755, Intel Xeon).", "search for the step's paths with the learned potential PET-MAD and D3(BJ) (298 atoms): 2,967 s on 16 vCPUs (AMD EPYC).", "r²SCAN+rVV10 relaxation of a molecule in our DFT code, with the learned potential PET-MAD choosing the steps (4 atoms): 14 s on 8 vCPUs (AMD EPYC).", "r²SCAN+rVV10 single point of a molecule in our DFT code, with a search for lower electronic states (4 atoms): 15 s on 8 vCPUs (AMD EPYC).", "r²SCAN+rVV10 search for saddles and their ends in our DFT code, with the learned potential PET-MAD choosing the steps (298 atoms): 8,068 s on 32 vCPUs (Intel Xeon).", "r²SCAN+rVV10 relaxation in our DFT code, with the learned potential PET-MAD choosing the steps, 6 runs (298 atoms): 217 to 748 s each on 32 vCPUs (AMD EPYC).", "search for the lowest product with the learned potential PET-MAD and D3(BJ) (298 atoms): 425 s on 16 vCPUs (Intel Xeon).", "rev-vdW-DF2 single point in our DFT code, with a search for lower electronic states, 2 runs (294 to 298 atoms): 192 to 429 s each on 32 vCPUs (Intel Xeon, Intel Xeon 6975P-C).", "RPBE single point in our DFT code, with a search for lower electronic states, 2 runs (294 to 298 atoms): 459 to 931 s each on 16 vCPUs (AMD EPYC, AMD EPYC 9755).", "HSE06-D3(BJ) single point in our DFT code, with a search for lower electronic states (298 atoms): 52 s on one H100.", "ωB97M-V single point in our DFT code, with a search for lower electronic states (298 atoms): 245 s on one H100.", "rev-vdW-DF2 single point of a molecule in our DFT code, with a search for lower electronic states (4 atoms): 11 s on 8 vCPUs (AMD EPYC).", "RPBE single point of a molecule in our DFT code, with a search for lower electronic states (4 atoms): 7 s on 8 vCPUs (AMD EPYC).", "HSE06-D3(BJ) single point of a molecule in our DFT code, with a search for lower electronic states (4 atoms): 12 s on 8 vCPUs (AMD EPYC).", "HSE06-D3(BJ) single point in our DFT code, with a search for lower electronic states (294 atoms): 44 s on one H200.", "rev-vdW-DF2 single points on 3 structures in our DFT code, with a search for lower electronic states (298 atoms): 574 s on 32 vCPUs (Intel Xeon).", "RPBE single points on 3 structures in our DFT code, with a search for lower electronic states (298 atoms): 863 s on 16 vCPUs (AMD EPYC).", "HSE06-D3(BJ) single points on 3 structures in our DFT code, with a search for lower electronic states (298 atoms): 133 s on one H200.", "r²SCAN+rVV10 force constants by finite differences in our DFT code, 4 runs (294 to 298 atoms): 2,582 to 7,371 s each on 16 vCPUs (AMD EPYC, Intel Xeon).", "r²SCAN+rVV10 force constants by finite differences in our DFT code (4 atoms): 38 s on 8 vCPUs (AMD EPYC)."]}